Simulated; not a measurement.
{"formula": "SrAu3Al2", "space_group": "Pnma", "property": "pair of antisites", "of": {"defect": "Al and Au on each other's sites", "charge": 0}, "method": {"name": "r²SCAN supercell, relaxed in a fixed cell", "program": "dft", "known_error": "It wasn't checked against measurement; in our tests larger cells changed it by up to 0.52 eV, and may change it by more where the two atoms aren't neighbours or leave their sites."}, "notes": ["Two nearby atoms of unlike elements, from among Al, Au and Sr, were exchanged in a supercell of 96 atoms that repeats every 13.0 Å, and all atoms were relaxed in the fixed cell.", "An element's sites are numbered in the order in which the structure lists them.", "The values leave out spin–orbit coupling."], "structure": {"cell": {"a": 13.21, "b": 5.512, "c": 6.904}, "sites": [["Sr", "4c", 0.0896, 0.25, 0.1538], ["Au", "4c", 0.2838, 0.25, 0.846], ["Au", "4c", 0.3069, 0.25, 0.4417], ["Au", "4c", 0.493, 0.25, 0.9068], ["Al", "8d", 0.1515, 0.4999, 0.6412]], "relaxed_in": "r²SCAN", "starting_structure": "a calculated one from the Materials Project"}, "values": {"energy_to_exchange_two_nearby_atoms_eV": 0.83}, "ground_state": {"method": "r²SCAN", "program": "dft", "energy_above_hull_meV_per_atom": 0, "magnetic_order": "none"}, "notes_on_the_results": {"notes": ["The cheapest pair that stays exchanged is Al–Au1 (2.60 Å), whose exchange takes 0.83 eV.", "The mean distance to the atoms that were nearest to each site goes from 2.67 to 2.74 Å with Au on Al's site (4 Au and 3 Al, which end at 2.57 to 2.92 Å) and from 2.68 to 2.66 Å with Al on Au1's site (3 Au and 3 Al, which end at 2.57 to 2.74 Å).", "A learned potential (PET-OMat) gave DFT its first guesses, and found no other low minimum by pushing the atoms around this pair, leaving aside any in which it goes back. Also relaxed: Al–Au1 (2.64 Å), 0.02 eV higher; Al–Au2 (2.55 Å), 0.08 eV higher; Al–Au3 (2.53 Å), 0.12 eV higher; Al–Au2 (2.83 Å), 0.54 eV higher; Al–Au3 (2.86 Å), 0.57 eV higher; Au3–Sr (4.08 Å), 3.63 eV higher; Au1–Sr (5.42 Å), 3.94 eV higher; Au1–Sr (5.31 Å) from a pushed guess, 4.21 eV higher; Au1–Sr (5.65 Å), 4.59 eV higher; Au1–Sr (5.31 Å) from its first guess, 4.80 eV higher. Part of that comparison is only on the relaxation's coarser k-points. Au1–Sr (3.33 Å), Au1–Sr (3.49 Å), Au3–Sr (3.44 Å), Au2–Sr (3.79 Å), Au2–Sr (3.41 Å), Al–Sr (3.73 Å), Al–Sr (3.69 Å), Al–Sr (3.88 Å) and Au3–Sr (3.29 Å) don't count, since on relaxing one of the two atoms goes back to its own site. Further pairs were relaxed only with that potential, which puts Al–Sr (3.75 Å) and Au2–Sr (3.49 Å) higher, though it can misrank them."]}, "run_times": {"this_property": ["The learned potential PET-OMat, relaxations of a supercell with an antisite pair, 2 runs (96 atoms): 73 s (17 defect positions) and 2.2 min (4 defect positions) on 16 vCPUs (AMD EPYC).", "r²SCAN relaxation in a fixed cell, 23 runs (96 atoms, 8 k-points): from 1.7 min (5 steps) to 15 min (20 steps) on 16 vCPUs (Intel Xeon), summing to 2.1 h.", "r²SCAN single point, 8 runs: from 78 s (24 atoms, 288 k-points) to 14 min (96 atoms, 72 k-points) on 16 vCPUs (Intel Xeon), summing to 80 min.", "r²SCAN single point (24 atoms, 32 k-points): 30 s on 4 vCPUs (Intel Xeon).", "Together these used 55 vCPU-hours.", "Its runs, timed or not, include those on the perfect crystal."]}}